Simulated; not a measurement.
{"formula": "Ti5Ru4Ga", "space_group": "P4/mmm", "property": "plasma frequency and Fermi velocity", "method": {"name": "r²SCAN", "program": "The DFT code and BoltzTraP2 26.3.1", "known_error": "In our tests on 28 metals, its plasma frequencies missed the measured ones by 13% in the median and were mostly too high, most of all in the magnets Fe and FeSn, at 1.7 and 2.6 times the measured."}, "notes": ["BoltzTraP2 interpolated the bands from 366 irreducible k-points. The sums over the Fermi surface are at 300 K, without spin–orbit coupling. The plasma frequency is Drude's, unscreened. All electrons are taken to have one mean free path λ, which isn't calculated. Correlations that make electrons heavier are left out."], "structure": {"cell": {"a": 3.086, "c": 15.35}, "sites": [["Ti", "1a", 0, 0, 0], ["Ti", "2g", 0, 0, 0.1977], ["Ti", "2g", 0, 0, 0.3936], ["Ru", "2h", 0.5, 0.5, 0.0994], ["Ru", "2h", 0.5, 0.5, 0.2986], ["Ga", "1d", 0.5, 0.5, 0.5]], "relaxed_in": "r²SCAN", "starting_structure": "a calculated one from the Alexandria database"}, "values": {"plasma_frequency_eV": 2.84, "rms_fermi_velocity_1e5_m_per_s": 3.3, "resistivity_times_mean_free_path_1e-16_ohm_m2": 21.9, "lowest_plasma_frequency_eV": 1.96, "highest_plasma_frequency_eV": 3.19, "resistivity_times_mean_free_path_along_best_axis_1e-16_ohm_m2": 17.6, "resistivity_times_mean_free_path_along_worst_axis_1e-16_ohm_m2": 43.1}, "ground_state": {"method": "r²SCAN", "program": "dft", "energy_above_hull_meV_per_atom": 34, "magnetic_order": "none"}, "notes_on_the_results": {"notes": ["The plasma frequency is 3.19 eV in the ab plane and 1.96 along c, with a root mean square of 2.84. On their own k-mesh, these sums have 0.42 states per eV and atom at the Fermi level.", "The resistivity times λ is 17.6 × 10⁻¹⁶ Ω m² in the ab plane and 43.1 along c, with a harmonic mean of 21.9."]}, "run_times": {"this_property": ["r²SCAN single point with band energies (10 atoms, 324 k-points, bands at 63 k-points): 23 s on 4 vCPUs (AMD EPYC).", "r²SCAN single point with band energies, 4 runs (10 atoms, 324 k-points): from 9 s (bands at 144 k-points) to 14 s (bands at 320 k-points) on 16 vCPUs (AMD EPYC), summing to 49 s.", "BoltzTraP2, band interpolation and Boltzmann transport, 3 runs (10 atoms, 10 bands): from 2 s (63 irreducible k-points) to 4 s (366 irreducible k-points) on 4 vCPUs (AMD EPYC), summing to 9 s.", "Together these used 15 vCPU-minutes."]}}